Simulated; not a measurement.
{"formula": "Ga7AlAs8", "space_group": "F-43m", "property": "point defect", "of": {"defect": "Mn on Ga's site", "site": ["Ga", "4a", 0, 0, 0]}, "method": {"name": "HSE06 supercell at one k-point, with the atoms relaxed from where r²SCAN left them after a search in PBEsol, and corrected for its size, with r²SCAN's changes of energy in a larger supercell of 128 atoms", "program": "VASP 6.6.1, with our DFT code for the band gap and the permittivities, and pydefect 0.10.1 for the correction", "known_error": "Twelve levels of V to Ni in five semiconductors, none an oxide or halide, lay 0.2 eV too near the valence band on average and up to 0.75; those tests had no larger supercell and no relaxation in the hybrid."}, "notes": ["Where Mn has a partly filled d or f shell, its levels are less sure, since its starting structures and spins are r²SCAN's, and a hybrid too can misplace such a shell.", "Only the nearest neighbours are listed, so longer bonds may be left out. An element's sites are numbered in the order in which the structure lists them."], "caution": "Some of these results are doubtful; see the notes after them.", "structure": {"cell": {"a": 11.337}, "sites": [["Ga", "4a", 0, 0, 0], ["Ga", "24g", 0.0002, 0.25, 0.25], ["Al", "4b", 0.5, 0.5, 0.5], ["As", "16e", 0.3751, 0.3751, 0.3751], ["As", "16e", 0.875, 0.875, 0.875]], "relaxed_in": "r²SCAN", "starting_structure": "an ordered model of a disordered alloy, made by putting other elements into a structure from the Materials Project or the Crystallography Open Database and relaxing it with the learned potential PET-OMat"}, "values": {"host_band_gap_eV": 1.46, "stable_charges": [0, -1], "further_charges_may_be_stable": true, "transition_levels": [{"charges": "0/-1", "above_valence_band_eV": null, "below_conduction_band_eV": null}]}, "ground_state": {"method": "r²SCAN", "program": "our DFT code", "energy_above_hull_meV_per_atom": 1, "magnetic_order": "none"}, "notes_on_the_results": {"notes": ["Charges from +4 to −2 were calculated, in a supercell of 64 atoms whose images lie 11.3 Å apart. There, at one mean-value k-point, away from Γ, VASP relaxed 93 defect structures with PBEsol, and then, with r²SCAN, the best at each charge that the defect held. A relaxation stops, often at its first step in the second functional, once it is predicted to gain under 4 meV more in the first or 8 meV in the second, and that gain is counted. One that runs out of steps may have up to 50 meV left. The size correction (after Kumagai and Oba) uses a static permittivity of 13.1. Each of two sites of Ga had its own search through the charges. The numbers here are for the site Ga1, on which the defect costs least in r²SCAN, to within 0.05 eV, at a charge of 0.", "VASP then relaxed the perfect cell and five of the defect's structures in HSE06, on the same lattice. The perfect cell's atoms hardly moved. The valence-band top is the perfect cell's highest level, moved by r²SCAN's step from its k-point to the true top, and the gap of 1.5 eV is HSE06's by our DFT code.", "A carrier is widely spread in the hybrid. In so small a cell its exchange with itself and the size correction then make its level too deep, so that isn't settled. In our tests such acceptors came out 0.15 to 0.35 eV deeper than measured.", "With r²SCAN, VASP also relaxed the states that are stable or nearly so in a larger supercell, of 128 atoms whose images lie 16.0 Å apart, and corrected them likewise. That changed their energies by −0.02 eV at 0 and +0.01 eV at −1. HSE06 wasn't run in that cell, and its energies at those charges are given the same changes.", "As the Fermi level rises through the gap, the defect's charge goes from 0 to −1. (0/−1) isn't settled, and came out 0.31 eV above the valence-band top and 1.15 eV below the conduction-band bottom. No positive state was found to be stable in the gap.", "Counting from the valence-band top, the study from r²SCAN's energies, in the same gap, has (0/−1) at 0.29 eV.", "At a charge of 0, with four unpaired electrons and 88% of the atoms' spin on one Mn, it has 4 As at 2.49 to 2.52 Å, where Ga had 4 As at 2.45 Å. At a charge of −1, with five unpaired electrons and 95% of the atoms' spin on one Mn, it has 4 As at 2.50 Å, where Ga had 4 As at 2.45 Å.", "In HSE06 some of the charge is in a band at a charge of +4 and −2, so those are left out.", "The defect's own relaxation in HSE06 gained 0.03 eV at 0 and 0.01 eV at −1. At a charge of 0 a carrier has a wide orbital, which in so small a cell gains up to 0.09 eV too much by exchange with itself, so it may be bound that much less.", "The following capture's numbers are only for information, and aren't settled, since its level isn't. At a charge of 0 the defect can capture an electron from the conduction-band bottom, which frees 1.15 eV. The atoms then move, by 1.2 amu^½ Å in mass-weighted distance, and give 0.08 eV to phonons, so the emission peaks at 1.07 eV. They relax too little within the cell for the phonons' energy to be told from noise, but by a classical estimate the band is 0.15 eV wide at half its height at 300 K. As it came, that energy is 27 meV, for a Huang–Rhys factor of 2.9, which is only for information. The two states' parabolas cross 3.7 eV up, which is the classical barrier to capture without light. Any error in HSE06's gap passes into these energies.", "The levels on the other site are only for information, and are from r²SCAN's energies in the first supercell, counted from HSE06's valence-band top. On Ga2 it costs 0.02 eV less in mid-gap, and has (0/−1) at 0.25 eV.", "These further numbers aren't settled. A state at a charge of +1 isn't counted, since a carrier is held only weakly or loosely, and a distortion that wasn't calculated might trap it. If it is counted, then by HSE06's own states, at +4, +1, 0, −1 and −2, (+1/0) lies 0.05 eV above the valence-band top. The energy of so spread a hole depends on the cell. At its one k-point, the perfect crystal's highest filled level lies 0.19 eV below the valence-band top, and the hole gains up to 0.09 eV by exchange with itself.", "The remaining notes are on the crystal's structure and ground state.", "At its size, the gap in r²SCAN is typically 20 to 40% too narrow, by our tests, and can be under half the real one."]}, "run_times": {"this_property": ["Our DFT code, r²SCAN single point (16 atoms, 3×3×3 k-mesh): 10 s on 4 vCPUs (AMD EPYC).", "Our DFT code, HSE06 single point (16 atoms, 4×4×4 k-mesh): 46 s on 16 vCPUs (AMD EPYC).", "Our DFT code, r²SCAN single point with band energies (16 atoms, 4×4×4 k-mesh, bands at 4 k-points): 15 s on 4 vCPUs (AMD EPYC).", "Our DFT code, r²SCAN DFPT Γ-point phonons, permittivity and Born charges with their ground state (16 atoms, 4×4×4 k-mesh, 7×7×7 k-mesh for the density and further k-points of its own for the field's response): 89 s on 16 vCPUs (AMD EPYC).", "pydefect, finite-size charge corrections, 96 runs: 1 to 4 s each on 4 vCPUs, summing to 4.0 min.", "Its runs, timed or not, include those on the perfect crystal, and the semilocal search for the defect's structures."]}}